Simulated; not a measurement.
{"formula": "YAl3C3", "space_group": "P6_3/mmc", "property": "Raman spectrum", "method": {"name": "harmonic modes at Γ, from force constants, Born charges and Raman tensors by perturbation theory in r²SCAN, with Placzek's formula for a powder's areas at 532 nm and 300 K, off resonance", "program": "The DFT code, with our own scripts for the modes, their symmetries and their areas", "known_error": "In our tests on 40 insulators, half of 110 measured Raman lines were met within 1.4%, and nine in ten within 7%."}, "notes": ["Strongest means of largest area. Widths aren't calculated, and a narrow line may stand taller.", "Only a few kinds of bond are examined in naming a mode's motion, so it may also stretch others.", "The remaining notes are on the crystal's structure and ground state.", "In an intermetallic compound, boride, carbide or silicide of a transition metal, the gap in r²SCAN can be too wide as well as too narrow."], "caution": "Some of these results are doubtful; see the notes after them.", "values": {"lines_allowed_by_symmetry": 8, "strongest_line_cm-1": null, "strongest_line_percent_of_area": null, "strongest_line_efficiency_1e-9_per_cm_per_sr": null, "total_efficiency_1e-9_per_cm_per_sr": null, "lines": [{"frequency_cm-1": 133, "symmetry": "E2g", "area_percent_of_strongest": null, "kinetic_energy_and_motion": "Al 75%, C 25%"}, {"frequency_cm-1": 229, "symmetry": "E1g", "area_percent_of_strongest": null, "kinetic_energy_and_motion": "Al 78%, C 22%"}, {"frequency_cm-1": 269, "symmetry": "E2g", "area_percent_of_strongest": null, "kinetic_energy_and_motion": "Al 76%, C 24%"}, {"frequency_cm-1": 383, "symmetry": "A1g", "area_percent_of_strongest": null, "kinetic_energy_and_motion": "Al 66%, C 34%"}, {"frequency_cm-1": 553, "symmetry": "E2g", "area_percent_of_strongest": null, "kinetic_energy_and_motion": "C 78%, Al 22%; stretches Al–C"}, {"frequency_cm-1": 553, "symmetry": "E1g", "area_percent_of_strongest": null, "kinetic_energy_and_motion": "C 78%, Al 22%; stretches Al–C"}, {"frequency_cm-1": 626, "symmetry": "A1g", "area_percent_of_strongest": null, "kinetic_energy_and_motion": "C 66%, Al 34%"}, {"frequency_cm-1": 719, "symmetry": "E2g", "area_percent_of_strongest": null, "kinetic_energy_and_motion": "C 72%, Al 28%; stretches Al–C"}], "optical_modes_by_where_symmetry_allows_them": {"Raman": "2A1g + 2E1g + 4E2g", "infrared": "4A2u + 4E1u", "neither Raman nor infrared": "4B1g + 3B2u + 3E2u"}, "mean_electronic_permittivity": 10.14}, "structure": {"cell": {"a": 3.421, "c": 17.275}, "sites": [["Y", "2a", 0, 0, 0], ["Al", "2c", "1/3", "2/3", 0.25], ["Al", "4f", "1/3", "2/3", 0.6342], ["C", "2d", "1/3", "2/3", 0.75], ["C", "4f", "1/3", "2/3", 0.0935]], "relaxed_in": "r²SCAN", "starting_structure": "a calculated one from the Materials Project"}, "ground_state": {"method": "r²SCAN", "program": "dft", "energy_above_hull_meV_per_atom": 0, "magnetic_order": "none"}, "notes_on_the_results": {"notes": ["In r²SCAN the crystal has almost no gap, so any laser would be in resonance. So the lines' areas are unsettled, and nothing that rests on them counts as a value.", "By the unsettled areas, the line of largest area, at 626 cm⁻¹ and of symmetry A1g, has an efficiency of 3909 × 10⁻⁹ per cm and steradian, and 73% of the area of all the lines. Together, they have 5368 × 10⁻⁹ per cm and steradian.", "In the vibration at 626 cm⁻¹, with the largest move of an atom taken as 0.1 Å, the first-order changes of length include −0.05 to +0.05 Å for Al–C (1.97 to 2.10 Å long, and changing most at 2.10) and −0.06 Å for Y–C (2.55 Å long).", "For the three strongest lines by the unsettled areas, the sites with at least 15% of the kinetic energy are: C2 (66%) and Al2 (34%) in the A1g line at 626 cm⁻¹; Al2 (66%) and C2 (34%) in the A1g line at 383 cm⁻¹; Al2 (78%) and C2 (22%) in the E1g line at 229 cm⁻¹. An element's sites are numbered in the structure's order.", "With a least direct gap of only 1.23 eV in r²SCAN, the Raman strengths are rough, and in our test a gap of 1.2 eV gave ZnO the wrong strongest line. They grow fast as a gap narrows, so any error in the gap shows in them, and a laser of 2.33 eV that is near the real gap, or above it, gives other strengths, by resonance.", "The polar mode at 28 cm⁻¹ is so soft that a small error in the forces would move it far.", "Its harmonic spectrum, by frozen waves, has a mode of 101i cm⁻¹ at M, so the crystal may distort at 0 K, and all of this is for the undistorted structure."]}, "run_times": {"this_property": ["r²SCAN DFPT Γ-point phonons, permittivity and Born charges with their ground state (14 atoms, 162 k-points, 507-point k-mesh for the density and further k-points of its own for the field's response): 30 s on 16 vCPUs (AMD EPYC).", "r²SCAN DFPT Γ-point phonons with their ground state (14 atoms, 675 k-points): 45 s on 16 vCPUs (AMD EPYC).", "r²SCAN DFPT Raman tensors and χ⁽²⁾ with their ground state (14 atoms, 98 k-points, 1,024-point k-mesh for the density and further k-points of its own for the field's response): 2.6 min on 16 vCPUs (AMD EPYC).", "Together these used 62 vCPU-minutes."]}}